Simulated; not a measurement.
{"formula": "PaOCl", "space_group": "C2/m", "property": "magnetic ground state among collinear orders", "method": {"name": "r²SCAN+rVV10", "program": "dft", "known_error": "On compounds of Ce, Yb and the actinides in our tests, it told rightly whether a magnet has a net moment or is an antiferromagnet in 29 of 41, and gave moments to 30 of 43 that have no magnetic order. Its competing phases and elements may have used any of our builds. Put on one zero, their energies agreed within 0.13 meV per atom in nine of ten, but about one magnetic run in fifty ended in another state."}, "notes": ["The moments are spins alone, and a site's is that within a sphere whose radius is about 0.4 of its atom's shortest bond.", "The values with spin–orbit coupling rest on a further run, with no atom moved and the spins started along c. All the others leave it out.", "Few compounds of Pa have been made, so a missing competing phase is likelier than usual.", "A partly filled 5f shell has several states in r²SCAN, and a calculation can end in one that is up to 0.1 eV per atom above the lowest, with another gap and another ranking of the magnetic orders.", "The moments on protactinium are the spins alone, without the orbital moment, which opposes the spin and is usually as large or larger. The real moments on protactinium, and their order, may be quite different, or they may vanish.", "r²SCAN puts the filled 5f levels of protactinium too high and the empty ones too low, so the real gap may be much wider than r²SCAN's, as it was by 1.5 to 2 eV in our tests of three dioxides."], "caution": "Some of these results are doubtful; see the notes after them.", "values": {"magnetic_order": "antiferromagnetic", "kind_of_order_is_decided_in_this_method": true, "net_moment_μB_per_formula_unit": 0.0, "site_moments_μB": {"Pa": [0.81, -0.81, 0.72, -0.72]}, "with_spin_orbit": {"sizes_of_spin_moments_μB": {"Pa": {"from": 0.62, "to": 0.73}}}, "without_it_on_the_same_k_points": {"sizes_of_spin_moments_μB": {"Pa": 0.77}}}, "structure": {"cell": {"a": 6.776, "b": 3.915, "c": 9.63, "beta": 104.22}, "sites": [["Pa", "4i", 0.1212, 0, 0.3549], ["O", "4i", 0.1995, 0, 0.6107], ["Cl", "4i", 0.3861, 0, 0.1535]], "relaxed_in": "r²SCAN+rVV10", "starting_structure": "a calculated one from the Alexandria database"}, "ground_state": {"method": "r²SCAN+rVV10", "program": "dft", "energy_above_hull_meV_per_atom": 34}, "notes_on_the_results": {"notes": ["By their coarse meshes of k-points, the list's energies can be several meV off.", "The crystal's relaxation moved far from the starting structure.", "Spins are parallel out to 3.51 Å, and opposed in half of the Pa–Pa pairs at 3.57 Å and in 1/3 at 3.91 Å. The spins form (1 0 −1) layers 3.1 Å apart, two up and two down.", "This is the lowest state found from 15 collinear starts. The list's distances and energies, per Pa, are from rougher runs with fewer k-points, on the structure relaxed from parallel spins. With the two compared states relaxed and with the full k-points, this state lies 2.8 meV per Pa below parallel spins. The list leaves out further states, from +37 up.", "In its magnetic order, a distortion shifts atoms by up to 0.04 Å, which is averaged out in the structure that is given. Before that averaging, half of Pa has 4 O (1 at 2.27, 2 at 2.32 and 1 at 2.42 Å) and half has 4 O (2 at 2.26, 1 at 2.29 and 1 at 2.36 Å)."]}}